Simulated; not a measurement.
{"material": "amorphous Ta₀.₇La₀.₃O₁.₆N₀.₄ on GaN", "family": "amorphous insulators on GaN and silicon carbide", "design": {"channel": "GaN", "host": "Ta", "guest": "La", "share": 0.3, "nitrogen": 0.2}, "what": "one periodic stack of amorphous Ta₀.₇La₀.₃O₁.₆N₀.₄ and GaN(0001), with two interfaces", "formula": "Ga120La10Ta23H18N135O59", "method": "Quenched from the melt with the learned potential PET-MAD, and partly relaxed in r²SCAN with the channel's inner planes held. The barriers use this stack's line-up, HSE06 edges for the channel, and dielectric-dependent PBE0 edges for the vibrating glass. The channel is two mirrored halves, whose backs are capped with hydrogen and face each other across a gap.", "check_against_measurements": {"summary": "Barriers for holes were compared with 18 photoemission values from three groups, mostly of simple oxides on GaN. A change of insulator within one group's values was 0.63 eV off, against 1.03 eV for predicting no change, but among the metal oxides alone it was hardly better than predicting no change. Barriers for electrons failed the same check (1.6 eV off, no better than no change), and oxynitrides, the interface's own dipole and the other properties are unchecked.", "properties": {"barrier for holes": {"bar": "missed, with an error in a change of 0.63 eV, where 0.5 was allowed and predicting no change gives 1.03", "least_change_taken_as_resolved": "0.65 eV"}}, "failed": {"barrier for electrons": "an error in a change of 1.63 eV, against a bar of 0.50 and 1.60 for predicting no change"}}, "known_limit": "Against 12 measured cases on GaN and SiC, ten of this method's conduction edges were within about 0.8 eV, as often high as low. MgO's was about 3 eV too low, and that of an oxide of Al and Ti 1.5 eV too high. So a change in the barrier for electrons between insulators was no better than predicting none.", "caveats": ["By our own rule, a cell is partly crystallised if its cations' strongest Bragg peak is over half a perfect crystal's. Glassy ones have 0.15 to 0.4 of it, and some lie between.", "The hybrid's gaps of these glasses can miss those of real films by about 2 eV either way. Silica's is 9.9 eV against a measured 8.9 (Afanas'ev and Stesmans, 2000), and MgO's barriers on GaN are 2.3 eV for holes and 0.1 for electrons, against a measured 1.2 and 2.8 (Supardan and colleagues, 2019)."], "against_photoemission": "This very pair wasn't compared. In the check's Ta₂O₅ on GaN, the insulator's conduction edge over the channel's valence edge is 0.78 eV above one group's measured value, and the barrier for holes is 0.44 eV above one group's measured value. Nitrogen moves the valence edge, and this design may miss by another amount.", "quench_ps": 13.8, "partly_crystallised": false, "strongest_bragg_peak_of_the_cations": 0.209, "barriers_ev": {"electrons": 0.701, "holes": 0.395}, "r2scan_gap_at_one_k_point_ev": 2.036, "largest_force_left_ev_angstrom": 0.106, "structure_from_learned_potential": {"lattice_angstrom": [[9.567, 5.524, 0.0], [-9.567, 5.524, 0.0], [0.0, 0.0, 45.556]], "sites_fractional": [["Ga", 0.9977, 0.5016, 0.6168], ["Ga", 0.1628, 0.8345, 0.6166], ["Ga", 0.9943, 0.9968, 0.615], ["Ga", 0.1663, 0.333, 0.6149], ["Ga", 0.3294, 0.6629, 0.6171], ["Ga", 0.3276, 0.1637, 0.6161], ["Ga", 0.4978, 0.504, 0.6117], ["Ga", 0.6619, 0.8315, 0.6169], ["Ga", 0.4933, 0.9981, 0.6167], ["Ga", 0.6623, 0.3324, 0.6143], ["Ga", 0.8309, 0.6669, 0.6159], ["Ga", 0.8301, 0.1663, 0.6144], ["N", 0.1659, 0.6681, 0.6025], ["N", 0.3287, 0.9982, 0.6012], ["N", 0.1607, 0.1632, 0.6018], ["N", 0.3299, 0.5015, 0.6004], ["N", 0.4951, 0.831, 0.6032], ["N", 0.4943, 0.3321, 0.6014], ["N", 0.6682, 0.6708, 0.6007], ["N", 0.8288, 0.9983, 0.6013], ["N", 0.662, 0.1652, 0.6023], ["N", 0.8312, 0.4997, 0.6019], ["N", 0.9963, 0.8318, 0.6017], ["N", 0.9985, 0.3346, 0.6026], ["Ga", 0.1671, 0.6673, 0.5595], ["Ga", 0.3326, 0.9994, 0.559], ["Ga", 0.1661, 0.1659, 0.5589], ["Ga", 0.3325, 0.5009, 0.5581], ["Ga", 0.4992, 0.8327, 0.5597], ["Ga", 0.4987, 0.3324, 0.5585], ["Ga", 0.6681, 0.6685, 0.5584], ["Ga", 0.8326, 0.9992, 0.5588], ["Ga", 0.6656, 0.1659, 0.5589], ["Ga", 0.8338, 0.5005, 0.559], ["Ga", 0.9999, 0.8331, 0.5589], ["Ga", 0.0001, 0.334, 0.5592], ["N", 0.0, 0.5, 0.5448], ["N", 0.1667, 0.8333, 0.5448], ["N", 0.0, 0.0, 0.5448], ["N", 0.1667, 0.3333, 0.5448], ["N", 0.3333, 0.6667, 0.5448], ["N", 0.3333, 0.1667, 0.5448], ["N", 0.5, 0.5, 0.5448], ["N", 0.6667, 0.8333, 0.5448], ["N", 0.5, 0.0, 0.5448], ["N", 0.6667, 0.3333, 0.5448], ["N", 0.8333, 0.6667, 0.5448], ["N", 0.8333, 0.1667, 0.5448], ["Ga", 0.0, 0.5, 0.5019], ["Ga", 0.1667, 0.8333, 0.5019], ["Ga", 0.0, 0.0, 0.5019], ["Ga", 0.1667, 0.3333, 0.5019], ["Ga", 0.3333, 0.6667, 0.5019], ["Ga", 0.3333, 0.1667, 0.5019], ["Ga", 0.5, 0.5, 0.5019], ["Ga", 0.6667, 0.8333, 0.5019], ["Ga", 0.5, 0.0, 0.5019], ["Ga", 0.6667, 0.3333, 0.5019], ["Ga", 0.8333, 0.6667, 0.5019], ["Ga", 0.8333, 0.1667, 0.5019], ["N", 0.1667, 0.6667, 0.4878], ["N", 0.3333, 1.0, 0.4878], ["N", 0.1667, 0.1667, 0.4878], ["N", 0.3333, 0.5, 0.4878], ["N", 0.5, 0.8333, 0.4878], ["N", 0.5, 0.3333, 0.4878], ["N", 0.6667, 0.6667, 0.4878], ["N", 0.8333, 1.0, 0.4878], ["N", 0.6667, 0.1667, 0.4878], ["N", 0.8333, 0.5, 0.4878], ["N", 0.0, 0.8333, 0.4878], ["N", 1.0, 0.3333, 0.4878], ["Ga", 0.1667, 0.6667, 0.4449], ["Ga", 0.3333, 1.0, 0.4449], ["Ga", 0.1667, 0.1667, 0.4449], ["Ga", 0.3333, 0.5, 0.4449], ["Ga", 0.5, 0.8333, 0.4449], ["Ga", 0.5, 0.3333, 0.4449], ["Ga", 0.6667, 0.6667, 0.4449], ["Ga", 0.8333, 1.0, 0.4449], ["Ga", 0.6667, 0.1667, 0.4449], ["Ga", 0.8333, 0.5, 0.4449], ["Ga", 0.0, 0.8333, 0.4449], ["Ga", 1.0, 0.3333, 0.4449], ["N", 0.0, 0.5, 0.4308], ["N", 0.1667, 0.8333, 0.4308], ["N", 0.0, 0.0, 0.4308], ["N", 0.1667, 0.3333, 0.4308], ["N", 0.3333, 0.6667, 0.4308], ["N", 0.3333, 0.1667, 0.4308], ["N", 0.5, 0.5, 0.4308], ["N", 0.6667, 0.8333, 0.4308], ["N", 0.5, 0.0, 0.4308], ["N", 0.6667, 0.3333, 0.4308], ["N", 0.8333, 0.6667, 0.4308], ["N", 0.8333, 0.1667, 0.4308], ["Ga", 0.0, 0.5, 0.3878], ["Ga", 0.1667, 0.8333, 0.3878], ["Ga", 0.0, 0.0, 0.3878], ["Ga", 0.1667, 0.3333, 0.3878], ["Ga", 0.3333, 0.6667, 0.3878], ["Ga", 0.3333, 0.1667, 0.3878], ["Ga", 0.5, 0.5, 0.3878], ["Ga", 0.6667, 0.8333, 0.3878], ["Ga", 0.5, 0.0, 0.3878], ["Ga", 0.6667, 0.3333, 0.3878], ["Ga", 0.8333, 0.6667, 0.3878], ["Ga", 0.8333, 0.1667, 0.3878], ["N", 0.1667, 0.6667, 0.3738], ["N", 0.3333, 1.0, 0.3738], ["N", 0.1667, 0.1667, 0.3738], ["N", 0.3333, 0.5, 0.3738], ["N", 0.5, 0.8333, 0.3738], ["N", 0.5, 0.3333, 0.3738], ["N", 0.6667, 0.6667, 0.3738], ["N", 0.8333, 1.0, 0.3738], ["N", 0.6667, 0.1667, 0.3738], ["N", 0.8333, 0.5, 0.3738], ["N", 0.0, 0.8333, 0.3738], ["N", 1.0, 0.3333, 0.3738], ["H", 0.3333, 1.0, 0.3514], ["H", 0.1667, 0.1667, 0.3514], ["H", 0.3333, 0.5, 0.3514], ["H", 0.5, 0.8333, 0.3514], ["H", 0.6667, 0.6667, 0.3514], ["H", 0.6667, 0.1667, 0.3514], ["H", 0.8333, 0.5, 0.3514], ["H", 0.0, 0.8333, 0.3514], ["H", 1.0, 0.3333, 0.3514], ["Ga", 0.0085, 0.5024, 0.0007], ["Ga", 0.17, 0.8338, 0.9997], ["Ga", 0.0048, 0.0023, 0.001], ["Ga", 0.1655, 0.3293, 0.0015], ["Ga", 0.3375, 0.6687, 0.0001], ["Ga", 0.3389, 0.1684, 0.0016], ["Ga", 0.5034, 0.5064, 0.0015], ["Ga", 0.6716, 0.8358, 0.0013], ["Ga", 0.5032, 0.0015, 0.0003], ["Ga", 0.6682, 0.3389, 0.9983], ["Ga", 0.835, 0.6665, 0.0006], ["Ga", 0.8365, 0.1675, 0.999], ["N", 0.1714, 0.6692, 0.0145], ["N", 0.3364, 0.9989, 0.0146], ["N", 0.1716, 0.1664, 0.015], ["N", 0.3321, 0.4994, 0.0141], ["N", 0.5034, 0.8356, 0.0146], ["N", 0.5043, 0.3382, 0.0142], ["N", 0.6718, 0.671, 0.0153], ["N", 0.8375, 0.0035, 0.0142], ["N", 0.6698, 0.1712, 0.012], ["N", 0.8384, 0.5, 0.0134], ["N", 0.0029, 0.8336, 0.0136], ["N", 0.0001, 0.3328, 0.0144], ["Ga", 0.1675, 0.6673, 0.0572], ["Ga", 0.3336, 0.9993, 0.0572], ["Ga", 0.1674, 0.1665, 0.0576], ["Ga", 0.3331, 0.5001, 0.0571], ["Ga", 0.5002, 0.8336, 0.0572], ["Ga", 0.501, 0.334, 0.0571], ["Ga", 0.6676, 0.6675, 0.0576], ["Ga", 0.8339, 0.0007, 0.0571], ["Ga", 0.6674, 0.1677, 0.0562], ["Ga", 0.8339, 0.4997, 0.0567], ["Ga", 0.0005, 0.8333, 0.0568], ["Ga", 0.9997, 0.3331, 0.0572], ["N", 0.0, 0.5, 0.0711], ["N", 0.1667, 0.8333, 0.0711], ["N", 0.0, 0.0, 0.0711], ["N", 0.1667, 0.3333, 0.0711], ["N", 0.3333, 0.6667, 0.0711], ["N", 0.3333, 0.1667, 0.0711], ["N", 0.5, 0.5, 0.0711], ["N", 0.6667, 0.8333, 0.0711], ["N", 0.5, 0.0, 0.0711], ["N", 0.6667, 0.3333, 0.0711], ["N", 0.8333, 0.6667, 0.0711], ["N", 0.8333, 0.1667, 0.0711], ["Ga", 0.0, 0.5, 0.114], ["Ga", 0.1667, 0.8333, 0.114], ["Ga", 0.0, 0.0, 0.114], ["Ga", 0.1667, 0.3333, 0.114], ["Ga", 0.3333, 0.6667, 0.114], ["Ga", 0.3333, 0.1667, 0.114], ["Ga", 0.5, 0.5, 0.114], ["Ga", 0.6667, 0.8333, 0.114], ["Ga", 0.5, 0.0, 0.114], ["Ga", 0.6667, 0.3333, 0.114], ["Ga", 0.8333, 0.6667, 0.114], ["Ga", 0.8333, 0.1667, 0.114], ["N", 0.1667, 0.6667, 0.1281], ["N", 0.3333, 1.0, 0.1281], ["N", 0.1667, 0.1667, 0.1281], ["N", 0.3333, 0.5, 0.1281], ["N", 0.5, 0.8333, 0.1281], ["N", 0.5, 0.3333, 0.1281], ["N", 0.6667, 0.6667, 0.1281], ["N", 0.8333, 1.0, 0.1281], ["N", 0.6667, 0.1667, 0.1281], ["N", 0.8333, 0.5, 0.1281], ["N", 0.0, 0.8333, 0.1281], ["N", 1.0, 0.3333, 0.1281], ["Ga", 0.1667, 0.6667, 0.171], ["Ga", 0.3333, 1.0, 0.171], ["Ga", 0.1667, 0.1667, 0.171], ["Ga", 0.3333, 0.5, 0.171], ["Ga", 0.5, 0.8333, 0.171], ["Ga", 0.5, 0.3333, 0.171], ["Ga", 0.6667, 0.6667, 0.171], ["Ga", 0.8333, 1.0, 0.171], ["Ga", 0.6667, 0.1667, 0.171], ["Ga", 0.8333, 0.5, 0.171], ["Ga", 0.0, 0.8333, 0.171], ["Ga", 1.0, 0.3333, 0.171], ["N", 0.0, 0.5, 0.1851], ["N", 0.1667, 0.8333, 0.1851], ["N", 0.0, 0.0, 0.1851], ["N", 0.1667, 0.3333, 0.1851], ["N", 0.3333, 0.6667, 0.1851], ["N", 0.3333, 0.1667, 0.1851], ["N", 0.5, 0.5, 0.1851], ["N", 0.6667, 0.8333, 0.1851], ["N", 0.5, 0.0, 0.1851], ["N", 0.6667, 0.3333, 0.1851], ["N", 0.8333, 0.6667, 0.1851], ["N", 0.8333, 0.1667, 0.1851], ["Ga", 0.0, 0.5, 0.228], ["Ga", 0.1667, 0.8333, 0.228], ["Ga", 0.0, 0.0, 0.228], ["Ga", 0.1667, 0.3333, 0.228], ["Ga", 0.3333, 0.6667, 0.228], ["Ga", 0.3333, 0.1667, 0.228], ["Ga", 0.5, 0.5, 0.228], ["Ga", 0.6667, 0.8333, 0.228], ["Ga", 0.5, 0.0, 0.228], ["Ga", 0.6667, 0.3333, 0.228], ["Ga", 0.8333, 0.6667, 0.228], ["Ga", 0.8333, 0.1667, 0.228], ["N", 0.1667, 0.6667, 0.2421], ["N", 0.3333, 1.0, 0.2421], ["N", 0.1667, 0.1667, 0.2421], ["N", 0.3333, 0.5, 0.2421], ["N", 0.5, 0.8333, 0.2421], ["N", 0.5, 0.3333, 0.2421], ["N", 0.6667, 0.6667, 0.2421], ["N", 0.8333, 1.0, 0.2421], ["N", 0.6667, 0.1667, 0.2421], ["N", 0.8333, 0.5, 0.2421], ["N", 0.0, 0.8333, 0.2421], ["N", 1.0, 0.3333, 0.2421], ["H", 0.3333, 1.0, 0.2645], ["H", 0.1667, 0.1667, 0.2645], ["H", 0.3333, 0.5, 0.2645], ["H", 0.5, 0.8333, 0.2645], ["H", 0.6667, 0.6667, 0.2645], ["H", 0.6667, 0.1667, 0.2645], ["H", 0.8333, 0.5, 0.2645], ["H", 0.0, 0.8333, 0.2645], ["H", 1.0, 0.3333, 0.2645], ["O", 0.4671, 0.6291, 0.7096], ["O", 0.5058, 0.9945, 0.9576], ["O", 0.8764, 0.3578, 0.7247], ["Ta", 0.3381, 0.4593, 0.6823], ["O", 0.472, 0.4456, 0.8033], ["O", 0.8136, 0.659, 0.6574], ["O", 0.9581, 0.9653, 0.6566], ["O", 0.0038, 0.0127, 0.9606], ["N", 0.6482, 0.3316, 0.7612], ["O", 0.0479, 0.5151, 0.9599], ["O", 0.7475, 0.239, 0.8785], ["Ta", 0.6408, 0.7692, 0.7229], ["O", 0.4609, 0.3907, 0.6932], ["N", 0.2237, 0.3572, 0.7147], ["Ta", 0.3794, 0.9729, 0.8071], ["O", 0.5818, 0.7781, 0.8358], ["La", 0.8494, 0.366, 0.9247], ["Ta", 0.3262, 0.2061, 0.8942], ["O", 0.4665, 0.9974, 0.6564], ["O", 0.1642, 0.5785, 0.7145], ["O", 0.0148, 0.5247, 0.6568], ["O", 0.3167, 0.1376, 0.6555], ["La", 0.7607, 0.8343, 0.8711], ["O", 0.8954, 0.9971, 0.9089], ["Ta", 0.3439, 0.0189, 0.6813], ["Ta", 0.8049, 0.4635, 0.738], ["N", 0.1792, 0.241, 0.8135], ["O", 0.3457, 0.847, 0.9136], ["N", 0.6037, 0.7157, 0.7636], ["Ta", 0.169, 0.6675, 0.9335], ["N", 0.3508, 0.6811, 0.9579], ["O", 0.8109, 0.8099, 0.705], ["Ta", 0.9974, 0.0729, 0.8043], ["O", 0.9966, 0.8335, 0.8687], ["O", 0.3215, 0.2468, 0.7517], ["Ta", 0.5708, 0.1819, 0.8659], ["O", 0.7263, 0.6514, 0.9067], ["N", 0.2117, 0.0196, 0.9102], ["Ta", 0.3563, 0.2861, 0.8263], ["O", 0.3522, 0.9863, 0.7646], ["La", 0.1725, 0.7506, 0.7465], ["O", 0.6016, 0.3425, 0.8461], ["Ta", 0.5102, 0.8334, 0.9397], ["O", 0.4856, 0.1513, 0.9037], ["Ta", 0.0057, 0.7842, 0.8314], ["O", 0.0069, 0.6267, 0.9126], ["Ta", 0.1658, 0.6587, 0.6794], ["O", 0.5194, 0.5442, 0.6518], ["O", 0.9367, 0.061, 0.8434], ["Ta", 0.6413, 0.4934, 0.6734], ["O", 0.6769, 0.3706, 0.9569], ["O", 0.9719, 0.3391, 0.8106], ["La", 0.3171, 0.461, 0.9312], ["O", 0.4836, 0.8867, 0.7916], ["O", 0.0429, 0.1527, 0.7624], ["Ta", 0.6241, 0.8394, 0.7964], ["O", 0.2931, 0.8396, 0.703], ["O", 0.6723, 0.949, 0.7154], ["N", 0.461, 0.139, 0.7127], ["O", 0.0437, 0.9323, 0.8024], ["Ta", 0.3301, 0.0011, 0.9371], ["La", 0.8301, 0.153, 0.7462], ["Ta", 0.9925, 0.1512, 0.9349], ["O", 0.2044, 0.5816, 0.7768], ["O", 0.3604, 0.1489, 0.9623], ["O", 0.1734, 0.2308, 0.9082], ["O", 0.3062, 0.6303, 0.6592], ["O", 0.4735, 0.3749, 0.9139], ["O", 0.2162, 0.3461, 0.6534], ["La", 0.7107, 0.492, 0.8069], ["O", 0.5026, 0.0138, 0.8431], ["La", 0.3409, 0.4798, 0.7597], ["O", 0.6555, 0.3557, 0.6548], ["La", 0.0794, 0.3044, 0.8604], ["N", 0.1425, 0.8303, 0.6586], ["O", 0.3467, 0.1385, 0.8566], ["Ta", 0.0043, 0.8346, 0.6847], ["N", 0.523, 0.5418, 0.9608], ["O", 0.1472, 0.3006, 0.9614], ["O", 0.2274, 0.58, 0.9038], ["O", 0.8202, 0.6526, 0.9602], ["La", 0.3633, 0.7446, 0.8656], ["Ta", 0.6447, 0.5175, 0.938], ["O", 0.9882, 0.291, 0.9088], ["O", 0.8565, 0.1781, 0.9576], ["Ta", 0.0853, 0.5299, 0.8109], ["Ta", 0.8221, 0.0025, 0.6763], ["O", 0.6624, 0.8552, 0.9609], ["O", 0.3262, 0.351, 0.8641], ["N", 0.9501, 0.1186, 0.7083], ["N", 0.179, 0.8339, 0.9572], ["O", 0.7169, 0.5312, 0.7121], ["O", 0.9177, 0.5829, 0.7681], ["N", 0.1357, 0.9947, 0.7076], ["O", 0.0002, 0.688, 0.7079], ["N", 0.2097, 0.8256, 0.8198], ["Ta", 0.4505, 0.1841, 0.7508], ["Ta", 0.124, 0.1583, 0.7242], ["O", 0.547, 0.7893, 0.9013], ["O", 0.8332, 0.1471, 0.6547], ["O", 0.9529, 0.5886, 0.8281], ["O", 0.8106, 0.7221, 0.8246], ["O", 0.4124, 0.163, 0.8037], ["La", 0.9713, 0.8264, 0.9255], ["N", 0.7958, 0.0012, 0.7907], ["O", 0.6657, 0.8506, 0.6574], ["N", 0.1984, 0.5414, 0.8415]]}, "structure_after_r2scan": {"lattice_angstrom": [[9.567, 5.524, 0.0], [-9.567, 5.524, 0.0], [0.0, 0.0, 45.556]], "sites_fractional": [["Ga", 0.9972, 0.5001, 0.6167], ["Ga", 0.1619, 0.8329, 0.6167], ["Ga", 0.9933, 0.9949, 0.6152], ["Ga", 0.1658, 0.3316, 0.615], ["Ga", 0.3287, 0.6618, 0.617], ["Ga", 0.3267, 0.1619, 0.6163], ["Ga", 0.4969, 0.5025, 0.6119], ["Ga", 0.6611, 0.8297, 0.617], ["Ga", 0.4927, 0.9969, 0.6168], ["Ga", 0.6618, 0.3312, 0.6145], ["Ga", 0.8297, 0.6651, 0.6159], ["Ga", 0.8298, 0.1646, 0.6147], ["N", 0.1653, 0.6668, 0.6023], ["N", 0.3282, 0.997, 0.6012], ["N", 0.16, 0.1616, 0.6019], ["N", 0.3293, 0.5002, 0.6004], ["N", 0.4947, 0.8301, 0.6031], ["N", 0.4935, 0.3307, 0.6015], ["N", 0.6672, 0.6693, 0.6007], ["N", 0.8284, 0.9968, 0.6014], ["N", 0.6618, 0.164, 0.6024], ["N", 0.8306, 0.4983, 0.6018], ["N", 0.9953, 0.8304, 0.6017], ["N", 0.9981, 0.3331, 0.6026], ["Ga", 0.1671, 0.6673, 0.5595], ["Ga", 0.3325, 0.9993, 0.5591], ["Ga", 0.166, 0.1657, 0.5591], ["Ga", 0.3325, 0.5008, 0.5582], ["Ga", 0.4992, 0.8327, 0.5598], ["Ga", 0.4986, 0.3322, 0.5587], ["Ga", 0.6681, 0.6684, 0.5585], ["Ga", 0.8327, 0.9991, 0.5589], ["Ga", 0.6656, 0.1658, 0.5591], ["Ga", 0.8337, 0.5004, 0.559], ["Ga", 0.9998, 0.8329, 0.559], ["Ga", 0.0001, 0.3339, 0.5593], ["N", 0.0, 0.5, 0.5448], ["N", 0.1667, 0.8333, 0.5448], ["N", 0.0, 0.0, 0.5448], ["N", 0.1667, 0.3333, 0.5448], ["N", 0.3333, 0.6667, 0.5448], ["N", 0.3333, 0.1667, 0.5448], ["N", 0.5, 0.5, 0.5448], ["N", 0.6667, 0.8333, 0.5448], ["N", 0.5, 0.0, 0.5448], ["N", 0.6667, 0.3333, 0.5448], ["N", 0.8333, 0.6667, 0.5448], ["N", 0.8333, 0.1667, 0.5448], ["Ga", 0.0, 0.5, 0.5019], ["Ga", 0.1667, 0.8333, 0.5019], ["Ga", 0.0, 0.0, 0.5019], ["Ga", 0.1667, 0.3333, 0.5019], ["Ga", 0.3333, 0.6667, 0.5019], ["Ga", 0.3333, 0.1667, 0.5019], ["Ga", 0.5, 0.5, 0.5019], ["Ga", 0.6667, 0.8333, 0.5019], ["Ga", 0.5, 0.0, 0.5019], ["Ga", 0.6667, 0.3333, 0.5019], ["Ga", 0.8333, 0.6667, 0.5019], ["Ga", 0.8333, 0.1667, 0.5019], ["N", 0.1667, 0.6667, 0.4878], ["N", 0.3333, 1.0, 0.4878], ["N", 0.1667, 0.1667, 0.4878], ["N", 0.3333, 0.5, 0.4878], ["N", 0.5, 0.8333, 0.4878], ["N", 0.5, 0.3333, 0.4878], ["N", 0.6667, 0.6667, 0.4878], ["N", 0.8333, 1.0, 0.4878], ["N", 0.6667, 0.1667, 0.4878], ["N", 0.8333, 0.5, 0.4878], ["N", 0.0, 0.8333, 0.4878], ["N", 1.0, 0.3333, 0.4878], ["Ga", 0.1667, 0.6667, 0.4449], ["Ga", 0.3333, 1.0, 0.4449], ["Ga", 0.1667, 0.1667, 0.4449], ["Ga", 0.3333, 0.5, 0.4449], ["Ga", 0.5, 0.8333, 0.4449], ["Ga", 0.5, 0.3333, 0.4449], ["Ga", 0.6667, 0.6667, 0.4449], ["Ga", 0.8333, 1.0, 0.4449], ["Ga", 0.6667, 0.1667, 0.4449], ["Ga", 0.8333, 0.5, 0.4449], ["Ga", 0.0, 0.8333, 0.4449], ["Ga", 1.0, 0.3333, 0.4449], ["N", 0.0, 0.5, 0.4308], ["N", 0.1667, 0.8333, 0.4308], ["N", 0.0, 0.0, 0.4308], ["N", 0.1667, 0.3333, 0.4308], ["N", 0.3333, 0.6667, 0.4308], ["N", 0.3333, 0.1667, 0.4308], ["N", 0.5, 0.5, 0.4308], ["N", 0.6667, 0.8333, 0.4308], ["N", 0.5, 0.0, 0.4308], ["N", 0.6667, 0.3333, 0.4308], ["N", 0.8333, 0.6667, 0.4308], ["N", 0.8333, 0.1667, 0.4308], ["Ga", 0.0, 0.5, 0.3878], ["Ga", 0.1667, 0.8333, 0.3878], ["Ga", 0.0, 0.0, 0.3878], ["Ga", 0.1667, 0.3333, 0.3878], ["Ga", 0.3333, 0.6667, 0.3878], ["Ga", 0.3333, 0.1667, 0.3878], ["Ga", 0.5, 0.5, 0.3878], ["Ga", 0.6667, 0.8333, 0.3878], ["Ga", 0.5, 0.0, 0.3878], ["Ga", 0.6667, 0.3333, 0.3878], ["Ga", 0.8333, 0.6667, 0.3878], ["Ga", 0.8333, 0.1667, 0.3878], ["N", 0.1667, 0.6667, 0.3738], ["N", 0.3333, 1.0, 0.3738], ["N", 0.1667, 0.1667, 0.3738], ["N", 0.3333, 0.5, 0.3738], ["N", 0.5, 0.8333, 0.3738], ["N", 0.5, 0.3333, 0.3738], ["N", 0.6667, 0.6667, 0.3738], ["N", 0.8333, 1.0, 0.3738], ["N", 0.6667, 0.1667, 0.3738], ["N", 0.8333, 0.5, 0.3738], ["N", 0.0, 0.8333, 0.3738], ["N", 1.0, 0.3333, 0.3738], ["H", 0.3333, 1.0, 0.3514], ["H", 0.1667, 0.1667, 0.3514], ["H", 0.3333, 0.5, 0.3514], ["H", 0.5, 0.8333, 0.3514], ["H", 0.6667, 0.6667, 0.3514], ["H", 0.6667, 0.1667, 0.3514], ["H", 0.8333, 0.5, 0.3514], ["H", 0.0, 0.8333, 0.3514], ["H", 1.0, 0.3333, 0.3514], ["Ga", 0.0093, 0.5028, 0.0005], ["Ga", 0.1705, 0.8341, 0.9994], ["Ga", 0.0055, 0.0028, 0.0008], ["Ga", 0.1667, 0.3298, 0.0013], ["Ga", 0.3385, 0.6691, 0.9999], ["Ga", 0.3399, 0.1687, 0.0015], ["Ga", 0.5044, 0.5069, 0.001], ["Ga", 0.6722, 0.8364, 0.0012], ["Ga", 0.5042, 0.0021, 0.0003], ["Ga", 0.6696, 0.3396, 0.998], ["Ga", 0.8356, 0.6672, 0.0007], ["Ga", 0.8378, 0.1681, 0.9986], ["N", 0.1723, 0.6697, 0.0144], ["N", 0.3373, 0.9991, 0.0147], ["N", 0.1725, 0.1668, 0.015], ["N", 0.3332, 0.4999, 0.0141], ["N", 0.5043, 0.8363, 0.0147], ["N", 0.5058, 0.3388, 0.0141], ["N", 0.6725, 0.6716, 0.0153], ["N", 0.8384, 0.0043, 0.0142], ["N", 0.6712, 0.1719, 0.012], ["N", 0.8394, 0.5006, 0.0134], ["N", 0.0037, 0.8343, 0.0137], ["N", 0.0013, 0.3332, 0.0143], ["Ga", 0.1676, 0.6674, 0.057], ["Ga", 0.3336, 0.9992, 0.0571], ["Ga", 0.1675, 0.1666, 0.0574], ["Ga", 0.3332, 0.5001, 0.057], ["Ga", 0.5002, 0.8336, 0.0571], ["Ga", 0.5012, 0.3342, 0.0569], ["Ga", 0.6676, 0.6676, 0.0575], ["Ga", 0.8339, 0.0009, 0.0569], ["Ga", 0.6675, 0.1678, 0.0561], ["Ga", 0.834, 0.4997, 0.0565], ["Ga", 0.0006, 0.8334, 0.0567], ["Ga", 0.9998, 0.3332, 0.057], ["N", 0.0, 0.5, 0.0711], ["N", 0.1667, 0.8333, 0.0711], ["N", 0.0, 0.0, 0.0711], ["N", 0.1667, 0.3333, 0.0711], ["N", 0.3333, 0.6667, 0.0711], ["N", 0.3333, 0.1667, 0.0711], ["N", 0.5, 0.5, 0.0711], ["N", 0.6667, 0.8333, 0.0711], ["N", 0.5, 0.0, 0.0711], ["N", 0.6667, 0.3333, 0.0711], ["N", 0.8333, 0.6667, 0.0711], ["N", 0.8333, 0.1667, 0.0711], ["Ga", 0.0, 0.5, 0.114], ["Ga", 0.1667, 0.8333, 0.114], ["Ga", 0.0, 0.0, 0.114], ["Ga", 0.1667, 0.3333, 0.114], ["Ga", 0.3333, 0.6667, 0.114], ["Ga", 0.3333, 0.1667, 0.114], ["Ga", 0.5, 0.5, 0.114], ["Ga", 0.6667, 0.8333, 0.114], ["Ga", 0.5, 0.0, 0.114], ["Ga", 0.6667, 0.3333, 0.114], ["Ga", 0.8333, 0.6667, 0.114], ["Ga", 0.8333, 0.1667, 0.114], ["N", 0.1667, 0.6667, 0.1281], ["N", 0.3333, 1.0, 0.1281], ["N", 0.1667, 0.1667, 0.1281], ["N", 0.3333, 0.5, 0.1281], ["N", 0.5, 0.8333, 0.1281], ["N", 0.5, 0.3333, 0.1281], ["N", 0.6667, 0.6667, 0.1281], ["N", 0.8333, 1.0, 0.1281], ["N", 0.6667, 0.1667, 0.1281], ["N", 0.8333, 0.5, 0.1281], ["N", 0.0, 0.8333, 0.1281], ["N", 1.0, 0.3333, 0.1281], ["Ga", 0.1667, 0.6667, 0.171], ["Ga", 0.3333, 1.0, 0.171], ["Ga", 0.1667, 0.1667, 0.171], ["Ga", 0.3333, 0.5, 0.171], ["Ga", 0.5, 0.8333, 0.171], ["Ga", 0.5, 0.3333, 0.171], ["Ga", 0.6667, 0.6667, 0.171], ["Ga", 0.8333, 1.0, 0.171], ["Ga", 0.6667, 0.1667, 0.171], ["Ga", 0.8333, 0.5, 0.171], ["Ga", 0.0, 0.8333, 0.171], ["Ga", 1.0, 0.3333, 0.171], ["N", 0.0, 0.5, 0.1851], ["N", 0.1667, 0.8333, 0.1851], ["N", 0.0, 0.0, 0.1851], ["N", 0.1667, 0.3333, 0.1851], ["N", 0.3333, 0.6667, 0.1851], ["N", 0.3333, 0.1667, 0.1851], ["N", 0.5, 0.5, 0.1851], ["N", 0.6667, 0.8333, 0.1851], ["N", 0.5, 0.0, 0.1851], ["N", 0.6667, 0.3333, 0.1851], ["N", 0.8333, 0.6667, 0.1851], ["N", 0.8333, 0.1667, 0.1851], ["Ga", 0.0, 0.5, 0.228], ["Ga", 0.1667, 0.8333, 0.228], ["Ga", 0.0, 0.0, 0.228], ["Ga", 0.1667, 0.3333, 0.228], ["Ga", 0.3333, 0.6667, 0.228], ["Ga", 0.3333, 0.1667, 0.228], ["Ga", 0.5, 0.5, 0.228], ["Ga", 0.6667, 0.8333, 0.228], ["Ga", 0.5, 0.0, 0.228], ["Ga", 0.6667, 0.3333, 0.228], ["Ga", 0.8333, 0.6667, 0.228], ["Ga", 0.8333, 0.1667, 0.228], ["N", 0.1667, 0.6667, 0.2421], ["N", 0.3333, 1.0, 0.2421], ["N", 0.1667, 0.1667, 0.2421], ["N", 0.3333, 0.5, 0.2421], ["N", 0.5, 0.8333, 0.2421], ["N", 0.5, 0.3333, 0.2421], ["N", 0.6667, 0.6667, 0.2421], ["N", 0.8333, 1.0, 0.2421], ["N", 0.6667, 0.1667, 0.2421], ["N", 0.8333, 0.5, 0.2421], ["N", 0.0, 0.8333, 0.2421], ["N", 1.0, 0.3333, 0.2421], ["H", 0.3333, 1.0, 0.2645], ["H", 0.1667, 0.1667, 0.2645], ["H", 0.3333, 0.5, 0.2645], ["H", 0.5, 0.8333, 0.2645], ["H", 0.6667, 0.6667, 0.2645], ["H", 0.6667, 0.1667, 0.2645], ["H", 0.8333, 0.5, 0.2645], ["H", 0.0, 0.8333, 0.2645], ["H", 1.0, 0.3333, 0.2645], ["O", 0.4638, 0.624, 0.7093], ["O", 0.5067, 0.9945, 0.9581], ["O", 0.8777, 0.3582, 0.7261], ["Ta", 0.3355, 0.4556, 0.6828], ["O", 0.47, 0.4416, 0.803], ["O", 0.8106, 0.6544, 0.657], ["O", 0.9559, 0.9604, 0.6566], ["O", 0.0057, 0.0131, 0.9606], ["N", 0.6442, 0.329, 0.7611], ["O", 0.0486, 0.5149, 0.9599], ["O", 0.7461, 0.234, 0.8784], ["Ta", 0.6388, 0.7614, 0.7227], ["O", 0.4565, 0.3855, 0.6927], ["N", 0.2197, 0.3524, 0.7149], ["Ta", 0.3777, 0.9672, 0.806], ["O", 0.5787, 0.7736, 0.8362], ["La", 0.8516, 0.366, 0.9237], ["Ta", 0.329, 0.2063, 0.8941], ["O", 0.4653, 0.9949, 0.6564], ["O", 0.1676, 0.5767, 0.7141], ["O", 0.0141, 0.5221, 0.6565], ["O", 0.3132, 0.1329, 0.6557], ["La", 0.7621, 0.8339, 0.8706], ["O", 0.8987, 0.9988, 0.9088], ["Ta", 0.344, 0.0168, 0.6816], ["Ta", 0.8011, 0.4617, 0.738], ["N", 0.1788, 0.2374, 0.8134], ["O", 0.3469, 0.8468, 0.9141], ["N", 0.5992, 0.7083, 0.7634], ["Ta", 0.1706, 0.6671, 0.9337], ["N", 0.3507, 0.681, 0.9579], ["O", 0.8113, 0.8059, 0.7048], ["Ta", 0.9948, 0.0719, 0.8039], ["O", 0.9978, 0.8336, 0.8682], ["O", 0.3156, 0.2383, 0.7517], ["Ta", 0.5698, 0.1776, 0.8655], ["O", 0.7282, 0.6496, 0.9065], ["N", 0.2145, 0.0196, 0.9103], ["Ta", 0.3558, 0.2818, 0.8261], ["O", 0.3523, 0.9807, 0.7637], ["La", 0.1684, 0.7454, 0.7464], ["O", 0.6001, 0.3374, 0.8454], ["Ta", 0.5105, 0.8338, 0.9396], ["O", 0.4873, 0.1502, 0.9036], ["Ta", 0.0044, 0.7831, 0.8307], ["O", 0.0088, 0.6259, 0.9125], ["Ta", 0.1641, 0.6568, 0.6792], ["O", 0.5176, 0.5418, 0.6517], ["O", 0.9346, 0.0606, 0.843], ["Ta", 0.6388, 0.4901, 0.6732], ["O", 0.6809, 0.3727, 0.9568], ["O", 0.9729, 0.3413, 0.8119], ["La", 0.3186, 0.4611, 0.9302], ["O", 0.4848, 0.8822, 0.7913], ["O", 0.0396, 0.1557, 0.7624], ["Ta", 0.6232, 0.8327, 0.7965], ["O", 0.2906, 0.8377, 0.7028], ["O", 0.669, 0.9406, 0.7148], ["N", 0.464, 0.1392, 0.7122], ["O", 0.0417, 0.932, 0.8017], ["Ta", 0.331, 0.0008, 0.9375], ["La", 0.8231, 0.1471, 0.7458], ["Ta", 0.9956, 0.152, 0.9348], ["O", 0.1988, 0.5768, 0.7769], ["O", 0.3629, 0.1495, 0.9625], ["O", 0.1752, 0.23, 0.9081], ["O", 0.305, 0.6312, 0.6588], ["O", 0.4772, 0.3751, 0.9136], ["O", 0.2141, 0.3444, 0.6536], ["La", 0.7095, 0.493, 0.8065], ["O", 0.4983, 0.0086, 0.8429], ["La", 0.3358, 0.4737, 0.7604], ["O", 0.653, 0.3517, 0.6548], ["La", 0.0823, 0.304, 0.8599], ["N", 0.1405, 0.8271, 0.6584], ["O", 0.3469, 0.1362, 0.8568], ["Ta", 0.0033, 0.8325, 0.6851], ["N", 0.5226, 0.5414, 0.9605], ["O", 0.1507, 0.3023, 0.9613], ["O", 0.2299, 0.581, 0.9039], ["O", 0.8204, 0.654, 0.9604], ["La", 0.3669, 0.7467, 0.8651], ["Ta", 0.6467, 0.518, 0.9382], ["O", 0.9908, 0.2921, 0.9087], ["O", 0.8585, 0.1781, 0.9574], ["Ta", 0.0851, 0.5318, 0.8118], ["Ta", 0.819, 0.997, 0.6765], ["O", 0.6614, 0.8542, 0.9611], ["O", 0.3285, 0.3499, 0.8638], ["N", 0.9459, 0.1101, 0.7085], ["N", 0.1789, 0.8335, 0.9572], ["O", 0.7108, 0.5279, 0.7121], ["O", 0.9104, 0.5839, 0.768], ["N", 0.1355, 0.9911, 0.7078], ["O", 0.998, 0.6831, 0.7075], ["N", 0.2052, 0.8181, 0.8181], ["Ta", 0.4481, 0.1804, 0.7505], ["Ta", 0.1212, 0.1546, 0.7246], ["O", 0.5498, 0.7909, 0.9014], ["O", 0.8313, 0.1419, 0.6548], ["O", 0.9493, 0.5872, 0.8287], ["O", 0.809, 0.7246, 0.824], ["O", 0.4074, 0.1559, 0.8032], ["La", 0.973, 0.8262, 0.9251], ["N", 0.7925, 0.9966, 0.7902], ["O", 0.6636, 0.8447, 0.6574], ["N", 0.2007, 0.5431, 0.8418]]}, "definitions": "The barrier for holes is the channel's valence edge less the insulator's, and that for electrons is the insulator's conduction edge less the channel's. By our own rule, the glass's valence edge passes over one filled level for every 20 anions, which in oxides usually puts it 0.2 to 0.7 eV under the highest, and with nitrogen can put it further. Its conduction edge passes over up to as many empty levels that are spread over fewer than ten atoms.", "run_times": ["r²SCAN and HSE06 on the channel's crystal (4 atoms): 11 s on 16 vCPUs (Intel Xeon).", "melt, quench and vibrations of the glass with PET-MAD, 6 runs (99 atoms): 1,516 to 1,708 s each on 4 vCPUs (AMD EPYC).", "r²SCAN relaxation of the glass in the DFT code, 6 runs (99 atoms): 224 to 492 s each on 16 vCPUs (AMD EPYC, Intel Xeon).", "levels of the glass in the DFT code, once with HSE06 and twice with dielectric-dependent PBE0, 6 runs (99 atoms): 242 to 679 s each on 16 vCPUs (AMD EPYC, Intel Xeon).", "melt and quench of the insulator on the channel with PET-MAD, 10 runs (275 atoms): 923 to 1,655 s each on 16 vCPUs (AMD EPYC, Intel Xeon).", "r²SCAN relaxation of the stack in the DFT code, 10 runs (365 atoms): 432 to 1,088 s each on 16 vCPUs (Intel Xeon)."]}